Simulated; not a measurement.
{"formula": "AgPu(PO4)2", "space_group": "P-1", "property": "orbital make-up of the electronic states", "method": {"name": "r²SCAN+U (U = 1 eV on Pu), with Löwdin's projections of the states", "program": "dft", "known_error": "We haven't tested it with a U on an f shell, and without a U another choice of orbitals often changes a share by 10 to 60% of itself, and typically moves a centre by 0.1 eV, or by 0.3 for an early metal's d and 0.7 for a metal's p."}, "notes": ["The DFT code projects the states on free atoms' orbitals, made orthogonal by Löwdin's method, and our own script averages over energy, so counts and shares are approximate.", "A shell's centre is the mean energy of the middle 80% of its filled states, over all its element's atoms, and its marks are the means around their 10% and 90% points. Its count includes its share of the bonds, so a formally empty shell has one too.", "What a shell has below the lowest energy that is counted, as in the 2s bands of N, O and F, is left out, so its count can be short.", "Energies are from the valence-band top, and states are counted down to −12 eV. A shell may have gaps between its marks, so its centre is a mean and needn't be a level. Weight in a distant band can pull a mark far out, and the centre too.", "The U lowers the filled states of the shell that it acts on and raises the empty ones, so these figures depend on its size.", "In reality the 5f states of Pu are much changed by spin–orbit coupling and by correlation, which are left out, so their figures are only a rough guide.", "The shares of the highest filled and the lowest empty state are means over any states that are degenerate with them. Those within 0.3 eV can differ, since a flatter band nearby can outweigh that state.", "The rest of the states lies in shells that aren't named, such as most elements' outer s, or in no orbital, as between the atoms. Most metals' empty p shells aren't projected on, so their neighbours' counts and shares take in part of that weight.", "The d shell of Pu is wide enough to take in part of the neighbours' states, so its weight in the filled states can be too high.", "The remaining notes are on the crystal's structure and ground state.", "r²SCAN+U can choose the wrong magnetic order, or give one to a crystal that really has none."], "caution": "The crystal's structure or ground state is in some doubt; see the notes after the results.", "values": {"filled_shells": {"Ag 4d": {"electrons_per_atom": 9.4, "centre_eV": -2.9, "lower_mark_eV": -5.1, "upper_mark_eV": -1.2}, "Pu 6d": {"electrons_per_atom": 1.3, "centre_eV": -4.4, "lower_mark_eV": -7.6, "upper_mark_eV": -1.9}, "Pu 5f": {"electrons_per_atom": 4.7, "centre_eV": -1.74, "lower_mark_eV": -3.8, "upper_mark_eV": -0.7}, "P 3p": {"electrons_per_atom": 1.0, "centre_eV": -5.45, "lower_mark_eV": -6.5, "upper_mark_eV": -2.7}, "O 2p": {"electrons_per_atom": 4.9, "centre_eV": -3.26, "lower_mark_eV": -6.6, "upper_mark_eV": -0.9}}, "shares_within_0.3_eV_of_the_valence_band_top_percent": {"O 2p": 57, "Ag 4d": 32, "Pu 5f": 4, "P 3p": 1, "Pu 6d": 1, "the rest": 5}, "shares_within_0.3_eV_of_the_conduction_band_bottom_percent": {"Ag 4d": 46, "O 2p": 38, "Pu 5f": 6, "P 3p": 1, "Pu 6d": 1, "the rest": 7}, "shares_of_the_highest_filled_state_percent": {"O 2p": 55, "Ag 4d": 31, "Pu 5f": 9, "P 3p": 1, "the rest": 5}, "shares_of_the_lowest_empty_state_percent": {"Ag 4d": 49, "O 2p": 39, "Pu 6d": 2, "P 3p": 2, "the rest": 8}}, "structure": {"cell": {"a": 4.736, "b": 5.524, "c": 7.555, "alpha": 78.86, "beta": 87.05, "gamma": 65.59}, "sites": [["Ag", "1a", 0, 0, 0], ["Pu", "1b", 0, 0, 0.5], ["P", "2i", 0.3606, 0.3116, 0.7372], ["O", "2i", 0.2287, 0.2527, 0.9185], ["O", "2i", 0.2652, 0.2108, 0.584], ["O", "2i", 0.2749, 0.84, 0.2539], ["O", "2i", 0.2766, 0.6172, 0.6822]], "relaxed_in": "r²SCAN+U (U = 1 eV on Pu)", "starting_structure": "a calculated one from the Alexandria database"}, "ground_state": {"method": "r²SCAN+U", "program": "dft", "energy_above_hull_meV_per_atom": 34, "magnetic_order": "antiferromagnetic"}, "notes_on_the_results": {"notes": ["The remaining notes are on the crystal's structure and ground state.", "The crystal's relaxation began in space group C2/m with 12 atoms in the primitive cell, and didn't keep that symmetry.", "The ground state's moments on plutonium are the spins alone, without the orbital moments that spin–orbit coupling brings. The real moments on plutonium, and their order, may be quite different, or they may vanish.", "The electrons with a U may settle in several states, and this is the lowest that a search found in this cell. An order of f orbitals can distort a crystal far more here than it really does.", "The crystal has moments on Ag, which has no U, and in our tests on such compounds the gap in r²SCAN+U was typically a third of HSE06's."]}, "run_times": {"this_property": ["r²SCAN+U single point with density of states (24 atoms, 96 k-points, 560-point k-mesh for the density of states, spin-polarised): 16 min on 16 vCPUs (Intel Xeon)."]}}